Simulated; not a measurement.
{"formula": "Sr2RuIrSi2", "space_group": "P-4m2", "property": "Mössbauer parameters", "of": {"nucleus": "99Ru"}, "method": {"name": "r²SCAN", "program": "dft", "known_error": "In our tests its isomer shifts missed 11 measured ones by 0.06 mm/s on average, of a range of 1.9."}, "notes": ["The parameters are for atoms at rest. Velocities are for the γ ray of 89.4 keV. The coupling is eQVzz, for the excited level's tabulated quadrupole moment Q of +231 mb (Stone, IAEA, INDC(NDS)-0833, 2021).", "The hyperfine field rests on the calculated magnetic order, leaves out its orbital and dipolar parts, which can be as large, and isn't given as a value. In our tests on two oxides, with parallel spins, it was 0.9 and 2.9 times the measured one.", "The isomer shift is against Ru metal, from the density at the nucleus by a straight line that is fitted to the measured shifts of 11 sites. Four of those are complex ions, which we calculated in salts of our own choice. We haven't compared this nucleus's calculated couplings with measured ones.", "Spin–orbit coupling is left out, which can move the gradients at and beside Ir. In our tests it moved some heavy elements' by next to nothing, and Bi's in Bi₂Se₃ by over half.", "The gradients are those of the magnetic state, whose order, uneven filling of the orbitals or slight distortion can give a site a gradient or an asymmetry that the structure's symmetry forbids."], "caution": "The crystal's structure or ground state is in some doubt; see the notes after the results.", "values": {"sites": {"Ru": {"isomer_shift_mm_per_s": -0.37, "quadrupole_coupling_mm_per_s": 0.36, "Vzz_1e21_V_per_m2": 4.63, "asymmetry": 0, "Vzz_axis": "along c", "contact_hyperfine_field_T": null}}}, "structure": {"cell": {"a": 4.181, "c": 8.487}, "sites": [["Sr", "2g", 0, 0.5, 0.3002], ["Ru", "1a", 0, 0, 0], ["Ir", "1b", 0.5, 0.5, 0], ["Si", "2g", 0, 0.5, 0.8665]], "relaxed_in": "r²SCAN", "starting_structure": "a calculated one from the Open Quantum Materials Database"}, "ground_state": {"method": "r²SCAN", "program": "dft", "energy_above_hull_meV_per_atom": 0, "magnetic_order": "ferromagnetic", "kind_of_order_is_decided_in_this_method": false}, "notes_on_the_results": {"notes": ["At Ru the calculation gives a contact hyperfine field of −2.7 T, counted as positive along the crystal's net spin moment.", "By Löwdin's projections, Ru's d orbitals hold 7.57 electrons, and dxy + dx²−y² − (dxz + dyz)/2 − dz² is −0.28, with z along the axis of Vzz. These counts move charge from anions to cations, so they compare only between sites with like neighbours, and to about 0.03 electron. A positive imbalance makes Vzz more positive, but uneven p orbitals, which aren't counted, often outweigh it.", "The remaining notes are on the crystal's structure and ground state.", "The magnetic order is undecided, since no order with opposed spins was tried. DFT often gives a metal weak moments that the real one lacks, so this one's may not be real."]}, "run_times": {"this_property": ["r²SCAN single point with electric field gradients, 2 runs (6 atoms, spin-polarised): 31 s (1,210 k-points) and 51 s (2,700 k-points) on 16 vCPUs (AMD EPYC).", "r²SCAN single point (6 atoms, 576 k-points, spin-polarised): 74 s on 4 vCPUs (AMD EPYC).", "Together these used 27 vCPU-minutes."]}}